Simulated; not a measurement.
{"material": "TaMoN on SiGe(001)", "family": "metallic compounds on silicon and germanium", "design": {"semiconductor": "SiGe", "face": "(001)", "contact": "TaMoN"}, "name": "TaMoN on SiGe(001)", "semiconductor": "SiGe", "semiconductor_face": "(001)", "contact": "TaMoN", "contact_structure": "relaxed from COD 1525430", "contact_space_group": "P4/nmm", "spin": "none, so any magnetic order is left out", "terminating_element": null, "segregated_element": null, "method": "Periodic cells of alternating semiconductor and contact, each with two interfaces and its own orientation of the contact, which takes the strain. The learned potential PET-MAD chose each cell's endings and arrangement. Our DFT code then relaxed all but the semiconductor's middle in r²SCAN (PAW, 480 eV). A barrier joins r²SCAN's Fermi level to the bulk's HSE06 band edges through the electrostatic potential in that middle, with spin–orbit coupling in the valence edge. It and the interface energy are means of the cell's two interfaces. The interface energy is against the bulk semiconductor and the strained contact, whose strain energy is the learned potential's, at the chemical potentials given, which are in the middle of any range that is left free, and against the pure element for any added atoms. That with no reservoir has each cell at the potentials that favour it least, of those that the two crystals allow. A relaxation has settled once its forces are under 0.12 eV/Å and the next step promises under 0.03 eV, or once they are under 0.35 eV/Å and two steps have gained under 0.03 eV.", "check_against_measurements": {"summary": "This method failed its comparison with measurements on such contacts. Against published barriers of 12 compound contacts on Si and Ge, half of them sputtered nitrides and most with one reading, it was 0.30 eV off (root mean square). The difference between two contacts was 0.36 eV off, which is worse than the 0.26 eV of predicting none, and had the right sign in only 7 of 18 pairs that differ by 0.2 eV or more. Three of the nitrides, including the worst miss, had an amorphous layer at the interface, which the calculation lacks, but it fails without them too. SiGe and interface energies are unchecked. So these values are this method's, and aren't known to be a real contact's.", "properties": {}}, "notes": ["with one cell, the barrier is that of the arrangement found, and another search could give a different one", "every interface is clean and at 0 K; the search lets the outer 3 to 4 Å of each crystal mix, which for a reactive metal can take up most or all of the contact, as that may be only 11 Å thick", "the search is short and can miss the lowest arrangement, and the barriers have no image lowering or band bending", "the k-mesh is shifted to leave out the zone's centre, so states at a band's very edge aren't sampled; a negative barrier means that the Fermi level lies in the band, and its size is rough", "VASP supplied the band edges' small steps from the k-mesh to the true extrema, and the spin–orbit shift", "SiGe is an ordered crystal, which stands for the alloy with equal parts"], "electron_barrier_eV": 0.77, "hole_barrier_eV": 0.27, "hse06_band_gap_eV": 1.03, "interface_energy_J_per_m2": 0.88, "interface_energy_with_no_reservoir_J_per_m2": 2.76, "values_are": "means over the cells", "cells_without_a_result": 0, "barrier_standard_error_eV": 0.14, "barrier_standard_error_is": "from the 0.14 eV by which such a contact's cells usually scatter", "chemical_potentials_against_the_elements_eV": {"Si": 0.01, "Ge": 0.01, "Ta": -0.89, "Mo": -0.89, "N": -0.89}, "cells": [{"contact_face": "(001)", "contact_strains_percent": [0.7, 0.7], "area_angstrom2": 76.9, "formula": "Ge45Mo32N50Si40Ta48", "electron_barrier_eV": 0.77, "hole_barrier_eV": 0.27, "interface_energy_J_per_m2": 0.88, "k_mesh": [4, 4, 1], "largest_force_eV_per_angstrom": 0.117, "relaxation_settled": true, "thickest_mixed_layer_angstrom": 0.0, "contact_atoms": 130, "contact_atoms_over_3.6_angstrom_from_the_semiconductors": 97, "structure_from_the_learned_potential": {"lattice_angstrom": [[3.921, 7.841, 0.0], [-7.841, 3.921, 0.0], [1.908, 1.249, 45.006]], "species": ["Ta", "Ta", "Ta", "Ta", "Ta", "Ta", "Ta", "Ta", "N", "N", "N", "N", "N", "N", "N", "N", "N", "N", "N", "N", "N", "N", "N", "Ta", "N", "Ta", "Ta", "Ta", "Ta", "Ta", "Ta", "Ta", "N", "N", "Ge", "Ge", "Ge", "Ge", "Ge", "Si", "Si", "Si", "Si", "Si", "Ge", "Ge", "Ge", "Ge", "Ge", "Si", "Si", "Si", "Si", "Si", "Ge", "Ge", "Ge", "Ge", "Ge", "Si", "Si", "Si", "Si", "Si", "Ge", "Ge", "Ge", "Ge", "Ge", "Si", "Si", "Si", "Si", "Si", "Ge", "Ge", "Ge", "Ge", "Ge", "Si", "Si", "Si", "Si", "Si", "Ge", "Ge", "Ge", "Ge", "Ge", "Si", "Si", "Si", "Si", "Si", "Ge", "Ge", "Ge", "Ge", "Ge", "Si", "Si", "Si", "Si", "Si", "Ge", "Ge", "Ge", "Ge", "Ge", "Si", "Si", "Si", "Si", "Si", "Ge", "Ge", "Ge", "Ge", "Ge", "Ta", "Ta", "Ta", "Ta", "Ta", "Ta", "Ta", "Ta", "N", "N", "N", "N", "N", "N", "N", "N", "N", "N", "N", "N", "N", "N", "N", "N", "Ta", "Ta", "Ta", "Ta", "Ta", "Ta", "Ta", "Ta", "Mo", "Mo", "Mo", "Mo", "Mo", "Mo", "Mo", "Mo", "Mo", "Mo", "Mo", "Mo", "Mo", "Mo", "Mo", "Mo", "Ta", "Ta", "Ta", "Ta", "Ta", "Ta", "Ta", "Ta", "N", "N", "N", "N", "N", "N", "N", "N", "N", "N", "N", "N", "N", "N", "N", "N", "Ta", "Ta", "Ta", "Ta", "Ta", "Ta", "Ta", "Ta", "Mo", "Mo", "Mo", "Mo", "Mo", "Mo", "Mo", "Mo", "Mo", "Mo", "Mo", "Mo", "Mo", "Mo", "Mo", "Mo"], "cartesian_positions_angstrom": [[-3.348, 2.147, -15.393], [-4.418, 5.131, -15.368], [-1.43, 6.111, -15.342], [1.525, 7.087, -15.344], [-7.23, 4.122, -15.337], [-0.463, 3.195, -15.32], [-2.357, 9.014, -15.3], [-5.364, 8.037, -15.298], [-1.34, 1.183, -15.094], [-4.346, 9.992, -15.048], [-6.378, 6.128, -15.057], [0.541, 5.147, -15.042], [-3.404, 7.087, -15.01], [-5.288, 3.11, -15.008], [-0.415, 8.038, -14.995], [-2.438, 4.166, -14.994], [-4.517, 5.196, -13.225], [-3.297, 2.115, -13.222], [-7.208, 4.068, -13.134], [-1.453, 6.13, -13.132], [1.588, 7.082, -13.085], [-2.332, 9.008, -13.027], [-0.514, 3.233, -13.039], [-1.457, 1.163, -13.016], [-5.403, 8.034, -12.933], [-4.273, 9.946, -12.926], [0.53, 5.134, -12.929], [-3.421, 7.076, -12.893], [-5.202, 3.181, -12.836], [-2.513, 4.197, -12.791], [-6.476, 6.088, -12.61], [-0.388, 8.059, -12.598], [-3.805, 3.725, -11.216], [-6.597, 5.861, -10.688], [-0.479, 1.006, -10.535], [0.066, 6.167, -10.496], [-3.591, 5.659, -10.489], [-0.073, 9.728, -10.39], [-3.974, 10.244, -10.307], [-5.649, 5.87, -9.231], [1.923, 5.99, -8.997], [-1.759, 5.832, -9.018], [-2.026, 9.844, -8.981], [-2.028, 1.887, -8.926], [-5.865, 7.839, -7.766], [-5.868, 3.983, -7.663], [-2.004, 7.823, -7.66], [-1.896, 3.9, -7.619], [1.892, 7.834, -7.496], [-0.08, 7.844, -6.202], [-3.906, 3.933, -6.262], [-3.959, 7.834, -6.275], [0.012, 0.019, -6.24], [0.065, 3.898, -6.264], [-3.921, 1.96, -4.852], [-3.921, 5.881, -4.852], [-3.921, 9.802, -4.852], [0.0, 1.96, -4.852], [0.0, 5.881, -4.852], [1.96, 5.881, -3.465], [-1.96, 1.96, -3.465], [-1.96, 5.881, -3.465], [-1.96, 9.802, -3.465], [-5.881, 5.881, -3.465], [1.96, 7.841, -2.079], [-1.96, 3.921, -2.079], [-1.96, 7.841, -2.079], [-5.881, 3.921, -2.079], [1.96, 3.921, -2.079], [-3.921, 7.841, -0.693], [0.0, 0.0, -0.693], [0.0, 3.921, -0.693], [0.0, 7.841, -0.693], [-3.921, 3.921, -0.693], [-3.921, 9.802, 0.693], [0.0, 1.96, 0.693], [0.0, 5.881, 0.693], [-3.921, 1.96, 0.693], [-3.921, 5.881, 0.693], [-1.96, 5.881, 2.079], [-1.96, 9.802, 2.079], [-5.881, 5.881, 2.079], [1.96, 5.881, 2.079], [-1.96, 1.96, 2.079], [-1.96, 7.841, 3.465], [-5.881, 3.921, 3.465], [1.96, 3.921, 3.465], [1.96, 7.841, 3.465], [-1.96, 3.921, 3.465], [0.0, 3.921, 4.852], [0.0, 7.841, 4.852], [-3.921, 3.921, 4.852], [-3.921, 7.841, 4.852], [0.0, 0.0, 4.852], [0.012, 5.873, 6.24], [-3.893, 1.958, 6.248], [-3.92, 5.88, 6.249], [-3.948, 9.801, 6.248], [-0.011, 1.965, 6.24], [-1.961, 9.799, 7.582], [-5.903, 5.961, 7.624], [-1.938, 5.792, 7.625], [-1.937, 1.932, 7.686], [1.937, 5.901, 7.686], [-1.974, 7.786, 8.898], [-5.869, 3.967, 8.9], [1.903, 3.969, 9.114], [-1.903, 3.86, 9.115], [1.961, 7.836, 9.129], [-3.884, 7.818, 10.337], [-3.958, 3.926, 10.339], [-0.113, 7.862, 10.404], [-7.73, 3.887, 10.407], [-0.0, 3.914, 10.697], [-3.283, 9.73, 11.645], [-0.642, 9.854, 11.648], [-3.921, 5.871, 11.731], [-0.388, 6.026, 11.94], [0.381, 1.804, 11.942], [-5.456, 5.502, 13.972], [-2.379, 6.231, 13.973], [-0.446, 0.52, 14.201], [0.451, 7.298, 14.205], [-3.45, 9.268, 14.249], [-4.375, 2.474, 14.252], [-1.487, 3.321, 14.33], [1.5, 4.496, 14.334], [-3.459, 4.356, 14.366], [-4.373, 7.383, 14.368], [2.496, 6.431, 14.378], [-2.484, 1.388, 14.379], [-1.514, 8.285, 14.386], [-6.318, 3.456, 14.387], [-0.519, 5.286, 14.58], [0.531, 2.535, 14.579], [-5.364, 5.409, 16.315], [-2.466, 6.328, 16.315], [-0.452, 0.52, 16.324], [0.465, 7.3, 16.324], [-1.503, 3.368, 16.358], [1.516, 4.451, 16.36], [-3.422, 9.34, 16.375], [-4.409, 2.396, 16.375], [-1.503, 8.285, 16.634], [-6.33, 3.455, 16.637], [-4.37, 7.331, 16.644], [-3.461, 4.408, 16.644], [2.474, 6.41, 16.668], [-2.463, 1.411, 16.669], [0.538, 2.457, 16.73], [-0.527, 5.363, 16.731], [-4.418, 2.432, 18.524], [0.48, 7.333, 18.525], [-0.482, 0.483, 18.525], [-3.425, 9.304, 18.524], [-2.459, 6.355, 18.53], [-1.482, 3.412, 18.531], [1.48, 4.404, 18.531], [-5.383, 5.38, 18.53], [-2.456, 1.453, 20.028], [2.454, 6.36, 20.028], [-6.369, 3.416, 20.029], [-1.474, 8.317, 20.029], [-0.494, 5.377, 20.031], [0.492, 2.436, 20.031], [-4.408, 7.34, 20.028], [-3.434, 4.393, 20.029], [-4.405, 2.44, 21.865], [0.494, 7.341, 21.86], [-0.485, 0.483, 21.86], [-3.426, 9.304, 21.865], [-2.445, 6.36, 21.86], [-1.464, 3.42, 21.861], [1.473, 4.403, 21.862], [-5.386, 5.383, 21.861], [-2.446, 1.46, 22.202], [2.455, 6.363, 22.202], [-6.365, 3.421, 22.202], [-1.466, 8.321, 22.203], [-0.486, 5.38, 22.204], [0.496, 2.442, 22.203], [-4.406, 7.343, 22.202], [-3.425, 4.399, 22.202], [-4.406, 2.441, 24.134], [0.493, 7.344, 24.131], [-0.485, 0.483, 24.128], [-3.427, 9.304, 24.13], [-2.448, 6.363, 24.128], [-1.465, 3.421, 24.129], [1.474, 4.404, 24.129], [-5.386, 5.383, 24.127], [-2.445, 1.462, 24.466], [2.453, 6.366, 24.463], [-6.366, 3.424, 24.462], [-1.467, 8.322, 24.464], [-0.489, 5.384, 24.464], [0.494, 2.443, 24.462], [-4.407, 7.343, 24.462], [-3.424, 4.402, 24.464], [-4.414, 2.437, 26.31], [0.484, 7.341, 26.309], [-0.489, 0.475, 26.303], [-3.432, 9.304, 26.304], [-2.452, 6.363, 26.304], [-1.471, 3.421, 26.304], [1.466, 4.406, 26.303], [-5.39, 5.376, 26.302], [-2.452, 1.456, 27.801], [2.444, 6.364, 27.805], [-6.366, 3.412, 27.813], [-1.478, 8.321, 27.816], [-0.499, 5.385, 27.81], [0.503, 2.436, 27.787], [-4.422, 7.346, 27.788], [-3.427, 4.396, 27.807]]}, "structure_relaxed_in_r2scan": {"lattice_angstrom": [[3.921, 7.841, 0.0], [-7.841, 3.921, 0.0], [1.902, 1.256, 44.935]], "species": ["Ta", "Ta", "Ta", "Ta", "Ta", "Ta", "Ta", "Ta", "N", "N", "N", "N", "N", "N", "N", "N", "N", "N", "N", "N", "N", "N", "N", "Ta", "N", "Ta", "Ta", "Ta", "Ta", "Ta", "Ta", "Ta", "N", "N", "Ge", "Ge", "Ge", "Ge", "Ge", "Si", "Si", "Si", "Si", "Si", "Ge", "Ge", "Ge", "Ge", "Ge", "Si", "Si", "Si", "Si", "Si", "Ge", "Ge", "Ge", "Ge", "Ge", "Si", "Si", "Si", "Si", "Si", "Ge", "Ge", "Ge", "Ge", "Ge", "Si", "Si", "Si", "Si", "Si", "Ge", "Ge", "Ge", "Ge", "Ge", "Si", "Si", "Si", "Si", "Si", "Ge", "Ge", "Ge", "Ge", "Ge", "Si", "Si", "Si", "Si", "Si", "Ge", "Ge", "Ge", "Ge", "Ge", "Si", "Si", "Si", "Si", "Si", "Ge", "Ge", "Ge", "Ge", "Ge", "Si", "Si", "Si", "Si", "Si", "Ge", "Ge", "Ge", "Ge", "Ge", "Ta", "Ta", "Ta", "Ta", "Ta", "Ta", "Ta", "Ta", "N", "N", "N", "N", "N", "N", "N", "N", "N", "N", "N", "N", "N", "N", "N", "N", "Ta", "Ta", "Ta", "Ta", "Ta", "Ta", "Ta", "Ta", "Mo", "Mo", "Mo", "Mo", "Mo", "Mo", "Mo", "Mo", "Mo", "Mo", "Mo", "Mo", "Mo", "Mo", "Mo", "Mo", "Ta", "Ta", "Ta", "Ta", "Ta", "Ta", "Ta", "Ta", "N", "N", "N", "N", "N", "N", "N", "N", "N", "N", "N", "N", "N", "N", "N", "N", "Ta", "Ta", "Ta", "Ta", "Ta", "Ta", "Ta", "Ta", "Mo", "Mo", "Mo", "Mo", "Mo", "Mo", "Mo", "Mo", "Mo", "Mo", "Mo", "Mo", "Mo", "Mo", "Mo", "Mo"], "cartesian_positions_angstrom": [[-3.399, 2.113, -15.348], [-4.426, 5.146, -15.327], [-1.394, 6.138, -15.277], [1.462, 7.085, -15.29], [-7.212, 4.173, -15.284], [-0.395, 3.154, -15.279], [-2.312, 9.001, -15.27], [-5.373, 7.986, -15.243], [-1.386, 1.178, -15.092], [-4.338, 10.004, -15.052], [-6.339, 6.103, -15.0], [0.55, 5.114, -15.054], [-3.379, 7.088, -15.011], [-5.313, 3.138, -14.992], [-0.422, 8.041, -14.98], [-2.399, 4.126, -14.955], [-4.465, 5.189, -13.198], [-3.34, 2.099, -13.198], [-7.182, 4.112, -13.099], [-1.433, 6.123, -13.083], [1.536, 7.082, -13.073], [-2.307, 9.01, -13.025], [-0.439, 3.177, -13.035], [-1.461, 1.192, -12.979], [-5.39, 8.034, -12.947], [-4.276, 9.947, -12.939], [0.501, 5.164, -12.865], [-3.392, 7.062, -12.814], [-5.172, 3.151, -12.793], [-2.464, 4.138, -12.785], [-6.38, 6.063, -12.542], [-0.382, 8.079, -12.511], [-3.767, 3.721, -11.208], [-6.627, 5.816, -10.641], [-0.525, 1.018, -10.505], [0.053, 6.094, -10.453], [-3.609, 5.648, -10.467], [-0.038, 9.728, -10.357], [-3.97, 10.248, -10.312], [-5.634, 5.863, -9.194], [1.931, 5.97, -8.996], [-1.782, 5.83, -9.005], [-2.014, 9.847, -8.994], [-2.037, 1.904, -8.882], [-5.863, 7.828, -7.748], [-5.87, 3.976, -7.657], [-2.002, 7.829, -7.66], [-1.896, 3.912, -7.59], [1.895, 7.817, -7.493], [-0.077, 7.841, -6.202], [-3.91, 3.934, -6.248], [-3.948, 7.832, -6.265], [0.01, 0.016, -6.232], [0.064, 3.898, -6.248], [-3.921, 1.96, -4.852], [-3.921, 5.881, -4.852], [-3.921, 9.802, -4.852], [0.0, 1.96, -4.852], [0.0, 5.881, -4.852], [1.96, 5.881, -3.465], [-1.96, 1.96, -3.465], [-1.96, 5.881, -3.465], [-1.96, 9.802, -3.465], [-5.881, 5.881, -3.465], [1.96, 7.841, -2.079], [-1.96, 3.921, -2.079], [-1.96, 7.841, -2.079], [-5.881, 3.921, -2.079], [1.96, 3.921, -2.079], [-3.921, 7.841, -0.693], [0.0, 0.0, -0.693], [0.0, 3.921, -0.693], [0.0, 7.841, -0.693], [-3.921, 3.921, -0.693], [-3.921, 9.802, 0.693], [0.0, 1.96, 0.693], [0.0, 5.881, 0.693], [-3.921, 1.96, 0.693], [-3.921, 5.881, 0.693], [-1.96, 5.881, 2.079], [-1.96, 9.802, 2.079], [-5.881, 5.881, 2.079], [1.96, 5.881, 2.079], [-1.96, 1.96, 2.079], [-1.96, 7.841, 3.465], [-5.881, 3.921, 3.465], [1.96, 3.921, 3.465], [1.96, 7.841, 3.465], [-1.96, 3.921, 3.465], [0.0, 3.921, 4.852], [0.0, 7.841, 4.852], [-3.921, 3.921, 4.852], [-3.921, 7.841, 4.852], [0.0, 0.0, 4.852], [0.008, 5.873, 6.23], [-3.907, 1.959, 6.242], [-3.919, 5.881, 6.24], [-3.937, 9.803, 6.241], [-0.008, 1.968, 6.231], [-1.962, 9.802, 7.595], [-5.896, 5.946, 7.609], [-1.943, 5.814, 7.611], [-1.943, 1.937, 7.65], [1.942, 5.902, 7.652], [-1.961, 7.791, 8.915], [-5.882, 3.972, 8.917], [1.936, 3.968, 9.071], [-1.936, 3.869, 9.069], [1.96, 7.841, 9.075], [-3.872, 7.825, 10.347], [-3.968, 3.937, 10.345], [-0.072, 7.867, 10.392], [-7.772, 3.894, 10.393], [-0.0, 3.92, 10.565], [-3.267, 9.748, 11.648], [-0.649, 9.856, 11.646], [-3.916, 5.88, 11.722], [-0.24, 5.979, 11.868], [0.244, 1.861, 11.871], [-5.468, 5.495, 13.923], [-2.362, 6.246, 13.924], [-0.461, 0.568, 14.069], [0.473, 7.253, 14.072], [-3.481, 9.278, 14.261], [-4.351, 2.465, 14.26], [-1.494, 3.359, 14.307], [1.501, 4.46, 14.312], [-3.464, 4.392, 14.35], [-4.367, 7.351, 14.35], [2.483, 6.437, 14.371], [-2.474, 1.383, 14.368], [-1.493, 8.252, 14.381], [-6.338, 3.489, 14.383], [-0.504, 5.324, 14.544], [0.515, 2.493, 14.548], [-5.375, 5.401, 16.315], [-2.456, 6.34, 16.315], [-0.474, 0.496, 16.312], [0.483, 7.325, 16.314], [-1.492, 3.407, 16.36], [1.502, 4.413, 16.361], [-3.422, 9.309, 16.39], [-4.409, 2.432, 16.39], [-1.463, 8.244, 16.598], [-6.368, 3.497, 16.598], [-4.362, 7.283, 16.606], [-3.468, 4.458, 16.606], [2.457, 6.437, 16.61], [-2.446, 1.384, 16.609], [0.534, 2.386, 16.675], [-0.525, 5.433, 16.674], [-4.411, 2.434, 18.49], [0.499, 7.339, 18.508], [-0.489, 0.483, 18.508], [-3.42, 9.308, 18.49], [-2.453, 6.361, 18.512], [-1.477, 3.414, 18.494], [1.487, 4.408, 18.494], [-5.378, 5.383, 18.512], [-2.445, 1.459, 19.996], [2.455, 6.363, 19.999], [-6.367, 3.421, 20.003], [-1.464, 8.322, 20.001], [-0.484, 5.379, 20.005], [0.495, 2.443, 20.002], [-4.405, 7.343, 19.996], [-3.426, 4.4, 19.998], [-4.399, 2.436, 21.853], [0.496, 7.351, 21.846], [-0.493, 0.486, 21.845], [-3.429, 9.294, 21.853], [-2.454, 6.368, 21.845], [-1.469, 3.413, 21.852], [1.482, 4.396, 21.851], [-5.384, 5.389, 21.844], [-2.445, 1.457, 22.168], [2.452, 6.366, 22.165], [-6.368, 3.426, 22.165], [-1.464, 8.318, 22.169], [-0.487, 5.387, 22.167], [0.496, 2.437, 22.169], [-4.406, 7.338, 22.167], [-3.427, 4.405, 22.164], [-4.4, 2.44, 24.099], [0.5, 7.348, 24.096], [-0.494, 0.483, 24.092], [-3.43, 9.296, 24.099], [-2.454, 6.363, 24.094], [-1.472, 3.416, 24.094], [1.483, 4.4, 24.097], [-5.38, 5.387, 24.092], [-2.444, 1.456, 24.426], [2.451, 6.368, 24.419], [-6.369, 3.428, 24.41], [-1.463, 8.315, 24.417], [-0.487, 5.389, 24.412], [0.495, 2.438, 24.414], [-4.406, 7.336, 24.426], [-3.428, 4.407, 24.421], [-4.407, 2.441, 26.266], [0.489, 7.341, 26.268], [-0.486, 0.478, 26.26], [-3.424, 9.305, 26.264], [-2.444, 6.364, 26.266], [-1.465, 3.425, 26.261], [1.471, 4.407, 26.262], [-5.385, 5.38, 26.261], [-2.448, 1.454, 27.749], [2.457, 6.364, 27.758], [-6.365, 3.418, 27.792], [-1.469, 8.332, 27.768], [-0.489, 5.386, 27.787], [0.507, 2.431, 27.745], [-4.416, 7.355, 27.749], [-3.426, 4.4, 27.759]]}}], "notes_on_the_results": {"notes": ["the search could add or remove atoms at the chemical potentials given, as if from a reservoir, and the interface energy includes what that gained; had the two crystals been their only source, with pure elements left over, the same cells would give 2.76 J/m², or less if those elements reacted in turn"]}, "run_times": ["structure search with the learned potential PET-MAD, 2 runs (215 to 224 atoms): 822 to 917 s each on 16 vCPUs (AMD EPYC).", "r²SCAN relaxation in our DFT code (215 atoms): 712 s on 16 vCPUs (AMD EPYC).", "r²SCAN single point in our DFT code (215 atoms): 1,077 s on 60 vCPUs (Intel Xeon)."]}